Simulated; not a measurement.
{"formula": "Si2(CN2)N2", "space_group": "Aea2", "property": "Seebeck coefficient against doping and temperature", "of": {"carriers": "electrons"}, "method": {"name": "Boltzmann equation at a constant relaxation time, on HSE06's bands with spin–orbit coupling, as our own script fitted them to its levels and r²SCAN's", "program": "The DFT code and BoltzTraP2 26.3.1"}, "notes": ["BoltzTraP2 interpolated the bands from 328 k-points that symmetry leaves distinct, and misses further points near the edges by about 1 meV.", "Each mass is that of one parabolic band with as many electrons and the same conductivity or Seebeck coefficient.", "The values without an axis are for grains of all orientations side by side.", "While one sign of carrier conducts, the coefficient depends on how the relaxation time changes with energy, and not on its length. The second set of values has scattering in proportion to the density of states, which in doped crystals missed measurements by more, nearly always falling short, and sometimes had the wrong sign.", "Doping only moves the Fermi level in the static crystal's bands, which is crude at 10²¹ per cm³. Phonon drag and polarons are left out, and whether the crystal can be so doped or so heated isn't calculated.", "The remaining notes are on the crystal's structure and ground state.", "The gap in r²SCAN is typically 20 to 30% too narrow, by our tests."], "caution": "Some of these results are doubtful; see the notes after them.", "values": {"net_doping_per_cm3": [1e+18, 1e+19, 1e+20, 1e+21], "seebeck_coefficient_microvolt_per_K": {"300 K": [-572, -374, -184, -63], "600 K": [-666, -468, -275, -117], "900 K": [-727, -529, -334, -158]}, "seebeck_coefficient_with_scattering_by_density_of_states_microvolt_per_K": {"300 K": [-530, -333, -145, -27], "600 K": [-608, -410, -215, -63], "900 K": [-660, -462, -267, -96]}, "seebeck_coefficient_by_axis_microvolt_per_K": {"a": {"300 K": [-593, -395, -206, -82], "600 K": [-704, -506, -312, -156], "900 K": [-773, -575, -379, -198]}, "b": {"300 K": [-578, -381, -191, -70], "600 K": [-678, -480, -286, -124], "900 K": [-737, -539, -343, -163]}, "c": {"300 K": [-561, -363, -171, -43], "600 K": [-640, -442, -248, -88], "900 K": [-695, -497, -301, -129]}}, "conductivity_over_relaxation_time_1e18_per_ohm_m_s": {"300 K": [0.027, 0.27, 2.7, 22], "600 K": [0.025, 0.25, 2.5, 22], "900 K": [0.023, 0.23, 2.2, 21]}, "conductivity_over_relaxation_time_by_axis_1e18_per_ohm_m_s": {"a": {"300 K": [0.0041, 0.041, 0.43, 4.7], "600 K": [0.0047, 0.047, 0.47, 5.3], "900 K": [0.0052, 0.052, 0.52, 5.7]}, "b": {"300 K": [0.045, 0.45, 4.5, 43], "600 K": [0.044, 0.44, 4.4, 43], "900 K": [0.043, 0.43, 4.2, 41]}, "c": {"300 K": [0.033, 0.33, 3.1, 19], "600 K": [0.026, 0.26, 2.5, 17], "900 K": [0.02, 0.2, 2.0, 15]}}, "fermi_level_above_the_conduction_band_bottom_eV": {"300 K": [-0.11, -0.05, 0.02, 0.17], "600 K": [-0.27, -0.15, -0.03, 0.16], "900 K": [-0.46, -0.29, -0.1, 0.13]}, "conductivity_mass_in_electron_masses": {"300 K": [1.0, 1.0, 1.0, 1.3], "600 K": [1.1, 1.1, 1.1, 1.3], "900 K": [1.2, 1.2, 1.3, 1.4]}, "seebeck_mass_in_electron_masses": {"300 K": [1.8, 1.8, 1.8, 2.2], "600 K": [1.9, 1.9, 1.9, 2.2], "900 K": [2.0, 2.0, 2.1, 2.2]}, "highest_power_factor_over_relaxation_time_1e10_W_per_m_K2_s": {"300 K": 9.5, "600 K": 30, "900 K": 51}, "doping_at_that_power_factor_per_cm3": {"300 K": 2e+20, "600 K": 1e+21, "900 K": 1e+21}, "seebeck_coefficient_at_that_power_factor_microvolt_per_K": {"300 K": -144, "600 K": -117, "900 K": -158}, "gap_of_these_bands_eV": 5.77}, "structure": {"cell": {"a": 5.469, "b": 13.925, "c": 4.85}, "sites": [["Si", "8b", 0.0971, 0.2023, 0], ["C", "4a", 0, 0, 0.0489], ["N", "8b", 0.0286, 0.0856, 0.0551], ["N", "8b", 0.1257, 0.2281, 0.6543]], "relaxed_in": "r²SCAN", "starting_structure": "a calculated one from the Materials Project"}, "ground_state": {"method": "r²SCAN", "program": "dft", "energy_above_hull_meV_per_atom": 85, "magnetic_order": "none"}, "notes_on_the_results": {"notes": ["The bands are r²SCAN's, corrected by a fit to HSE06's own levels at 54 k-points. Near the edges the fit misses a point that is left out of it by about 2 meV, on average.", "The bands have a gap of 5.77 eV, against a gap of 4.93 eV in r²SCAN with spin–orbit coupling.", "Within 0.3 eV of their bottom, the conduction bands have minima at Γ (one valley).", "The highest power factor is sought among the dopings of 10¹⁷ to 10²¹ per cm³ that give the coefficient the carriers' own sign, and leave the Fermi level within 0.5 eV of the gap. At 600 and 900 K it is still rising at one of those limits."], "on_the_method": {"known_error": "In our only tests with gaps over 1 eV in r²SCAN, on three oxides and TiCoSb, whose gaps reach 2.2 eV, it fell short of all 14 measured coefficients, typically by a third."}}, "run_times": {"this_property": ["r²SCAN+SOC single point with band energies, 7 runs (14 atoms, 75 k-points): from 10 s (bands at 12 k-points) to 36 s (bands at 101 k-points) on 16 vCPUs (AMD EPYC), summing to 2.7 min.", "Gaussian-process model of a hybrid's correction to the bands, 3 runs: 3 to 4 s each on 4 vCPUs, summing to 10 s.", "HSE06+SOC single point with band energies, 2 runs (14 atoms, 36 k-points, light settings): 2.5 min (bands at 19 k-points) and 2.8 min (bands at 23 k-points) on 16 vCPUs (AMD EPYC).", "BoltzTraP2, band interpolation and Boltzmann transport (14 atoms, 18 bands, 328 irreducible k-points): 9 s on 4 vCPUs (Intel Xeon).", "BoltzTraP2, band interpolation and search for valleys (14 atoms, 18 bands, 328 irreducible k-points): 4 s on 4 vCPUs (Intel Xeon).", "Together these used 2.1 vCPU-hours."]}}